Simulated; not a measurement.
{"series": "The ions of MH2(NH2)2, in the gas", "what_changes": "the central atom, M", "about": "These values are gathered from the members' own records, and the series may have further members that aren't given here. A pair of members is compared in the methods that have both. The methods disagree on it if two put it in opposite orders, each by more than any stated margin, and it's otherwise too close to tell if one is within that margin. Signs are counted likewise. A percentage is null where the mean size is within the margin. Agreement between methods doesn't show that they're right.", "quantities": [{"quantity": "the vertical ionisation energy, in eV", "methods_and_checks": ["Single points in PySCF, in a triple-zeta basis with diffuse functions (quadruple zeta for CCSD(T)), on ωB97X-D3(BJ) structures, with a shared spin–orbit shift and, unless the value is vertical, zero-point energy. A member may never have been made. The check that follows covers only the members that are marked as within it. On 58 measured vertical ionisation energies of main-group molecules (all closed-shell, and mostly halides, hydrides and organics), ωB97M-V is off by a mean of 0.14 eV (1.3%), which passes the limit of 3% that was set beforehand, as do its trends."], "members": [{"member": "SiH2(NH2)2", "ωB97M-V": 9.65, "PBE0-D3(BJ)": 9.32, "r²SCAN-D4": 9.09, "B2GP-PLYP-D3(BJ)": 9.62, "CCSD(T)": 9.81}, {"member": "GeH2(NH2)2", "ωB97M-V": 9.68, "PBE0-D3(BJ)": 9.32, "r²SCAN-D4": 9.1, "B2GP-PLYP-D3(BJ)": 9.58, "CCSD(T)": 9.75}, {"member": "SnH2(NH2)2", "ωB97M-V": 9.14, "PBE0-D3(BJ)": 8.77, "r²SCAN-D4": 8.58, "B2GP-PLYP-D3(BJ)": 9.01, "CCSD(T)": 9.11}], "agreement": {"margin": 0.05, "all methods": {"on_each_member's_sign": {"agree": 3, "disagree": 0}, "on_each_pair's_order": {"agree": 2, "disagree": 0, "too_close_to_tell": 1}}, "PBE0-D3(BJ) against ωB97M-V": {"on_each_member's_sign": {"agree": 3, "disagree": 0}, "on_each_pair's_order": {"agree": 2, "disagree": 0, "too_close_to_tell": 1}, "mean_difference": -0.353, "mean_absolute_difference_as_percent_of_the_mean_size": 3.7, "mean_absolute_difference_in_changes_between_members_as_percent_of_their_mean_size": 7.4}, "r²SCAN-D4 against ωB97M-V": {"on_each_member's_sign": {"agree": 3, "disagree": 0}, "on_each_pair's_order": {"agree": 2, "disagree": 0, "too_close_to_tell": 1}, "mean_difference": -0.567, "mean_absolute_difference_as_percent_of_the_mean_size": 6.0, "mean_absolute_difference_in_changes_between_members_as_percent_of_their_mean_size": 3.7}, "B2GP-PLYP-D3(BJ) against ωB97M-V": {"on_each_member's_sign": {"agree": 3, "disagree": 0}, "on_each_pair's_order": {"agree": 2, "disagree": 0, "too_close_to_tell": 1}, "mean_difference": -0.0867, "mean_absolute_difference_as_percent_of_the_mean_size": 0.9, "mean_absolute_difference_in_changes_between_members_as_percent_of_their_mean_size": 18.5}, "CCSD(T) against ωB97M-V": {"on_each_member's_sign": {"agree": 3, "disagree": 0}, "on_each_pair's_order": {"agree": 2, "disagree": 0, "too_close_to_tell": 1}, "mean_difference": 0.0667, "mean_absolute_difference_as_percent_of_the_mean_size": 0.9, "mean_absolute_difference_in_changes_between_members_as_percent_of_their_mean_size": 35.2}}}, {"quantity": "the adiabatic ionisation energy, in eV", "methods_and_checks": ["Single points in PySCF, in a triple-zeta basis with diffuse functions (quadruple zeta for CCSD(T)), on ωB97X-D3(BJ) structures, with a shared spin–orbit shift and, unless the value is vertical, zero-point energy. A member may never have been made. Each ion has the lowest form that any start reached. Other isomers weren't searched for, and may lie lower. The check that follows covers only the members that are marked as within it. On 34 measured adiabatic ionisation energies of main-group molecules (mostly small hydrides, halides and alkyls, and none of Ga, In, Sn or Zn), ωB97M-V is off by a mean of 0.16 eV (1.6%), which passes the limit of 3% that was set beforehand, as do its trends."], "members": [{"member": "SiH2(NH2)2", "ωB97M-V": 9.04, "PBE0-D3(BJ)": 8.78, "r²SCAN-D4": 8.64, "B2GP-PLYP-D3(BJ)": 8.97, "CCSD(T)": 9.12}, {"member": "GeH2(NH2)2", "ωB97M-V": 8.7, "PBE0-D3(BJ)": 8.46, "r²SCAN-D4": 8.32, "B2GP-PLYP-D3(BJ)": 8.64, "CCSD(T)": 8.78}, {"member": "SnH2(NH2)2", "ωB97M-V": 8.52, "PBE0-D3(BJ)": 8.28, "r²SCAN-D4": 8.13, "B2GP-PLYP-D3(BJ)": 8.46, "CCSD(T)": 8.59}], "agreement": {"margin": 0.05, "all methods": {"on_each_member's_sign": {"agree": 3, "disagree": 0}, "on_each_pair's_order": {"agree": 3, "disagree": 0}}, "PBE0-D3(BJ) against ωB97M-V": {"on_each_member's_sign": {"agree": 3, "disagree": 0}, "on_each_pair's_order": {"agree": 3, "disagree": 0}, "mean_difference": -0.247, "mean_absolute_difference_as_percent_of_the_mean_size": 2.8, "mean_absolute_difference_in_changes_between_members_as_percent_of_their_mean_size": 3.8}, "r²SCAN-D4 against ωB97M-V": {"on_each_member's_sign": {"agree": 3, "disagree": 0}, "on_each_pair's_order": {"agree": 3, "disagree": 0}, "mean_difference": -0.39, "mean_absolute_difference_as_percent_of_the_mean_size": 4.5, "mean_absolute_difference_in_changes_between_members_as_percent_of_their_mean_size": 3.8}, "B2GP-PLYP-D3(BJ) against ωB97M-V": {"on_each_member's_sign": {"agree": 3, "disagree": 0}, "on_each_pair's_order": {"agree": 3, "disagree": 0}, "mean_difference": -0.0633, "mean_absolute_difference_as_percent_of_the_mean_size": 0.7, "mean_absolute_difference_in_changes_between_members_as_percent_of_their_mean_size": 1.9}, "CCSD(T) against ωB97M-V": {"on_each_member's_sign": {"agree": 3, "disagree": 0}, "on_each_pair's_order": {"agree": 3, "disagree": 0}, "mean_difference": 0.0767, "mean_absolute_difference_as_percent_of_the_mean_size": 0.9, "mean_absolute_difference_in_changes_between_members_as_percent_of_their_mean_size": 1.9}}}, {"quantity": "the peak of the total cross section for ionisation by electrons, in Å²", "methods_and_checks": ["The binary-encounter-Bethe (BEB) model, on PySCF's Hartree–Fock orbitals with its threshold moved to DFT's ionisation energy, or on G₀W₀'s levels from ωB97X-D3(BJ). Both have core potentials beyond Ne. On 13 measured peak cross sections of main-group molecules (etchants, CO2 and halides of Si, Ga, Ge and Sn), BEB on Hartree–Fock's levels is off by a mean of 1.54 Å² (20.6%), and it misses the limits that were set beforehand (20% in values, 50% in their differences, and 85% of those with the right sign). On those 13, BEB on G₀W₀'s levels is off by 22.7%, and misses the limits too. On 7 more (alcohols, oxides of nitrogen and C2H2), which are too few to judge, the two are off by 12.5% and 20.6%, or 16.1% and 19.5% with a rough value for SiMe4."], "members": [{"member": "SiH2(NH2)2", "BEB on Hartree–Fock's levels": 8.87, "BEB on G₀W₀'s levels": 9.62}, {"member": "GeH2(NH2)2", "BEB on Hartree–Fock's levels": 9.4, "BEB on G₀W₀'s levels": 9.91}, {"member": "SnH2(NH2)2", "BEB on Hartree–Fock's levels": 9.68, "BEB on G₀W₀'s levels": 10.5}], "agreement": {"BEB on G₀W₀'s levels against BEB on Hartree–Fock's levels": {"on_each_member's_sign": {"agree": 3, "disagree": 0}, "on_each_pair's_order": {"agree": 3, "disagree": 0}, "mean_difference": 0.693, "mean_absolute_difference_as_percent_of_the_mean_size": 7.4, "mean_absolute_difference_in_changes_between_members_as_percent_of_their_mean_size": 38.3}}}, {"quantity": "the mean static electronic polarisability, in Å³", "methods_and_checks": ["ωB97M-V without its VV10 term, in PySCF, with all electrons in x2c-TZVPPall and diffuse functions. The polarisability is the electronic part alone, from the dipole in small static fields. The check that follows covers only the members that are marked as within it. On 16 measured polarisabilities (of hydrides, halides, three metallocenes and OsO4), ωB97M-V is off by a mean of 0.31 Å³ (3.6%), which passes the limit of 6% that was set beforehand, as do its trends."], "members": [{"member": "SiH2(NH2)2", "ωB97M-V": 6.88}, {"member": "GeH2(NH2)2", "ωB97M-V": 7.6}, {"member": "SnH2(NH2)2", "ωB97M-V": 8.84}]}]}